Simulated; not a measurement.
{"formula": "La5NiAg4", "space_group": "P4/mmm", "property": "optical response and colour of a metal", "method": {"name": "r²SCAN", "program": "dft", "known_error": "In our tests on 21 metals, its reflectance near 633 nm missed the measured one by 4 percentage points in the median, but by 19 to 28 in copper, TiN and AuAl₂, and in an earlier test by 38 in VN."}, "notes": ["The spectrum is that of independent particles, without local fields or spin–orbit coupling. The free electrons' damping isn't calculated, but taken as 0.1 eV. The transitions between bands are smeared by 0.1 eV, and their lifetimes, which would smooth peaks and dips, are left out.", "A reflectance is a flat surface's at normal incidence, and the colour is that of its mirror reflection in daylight. They and ε are means over polarisations. The film is free-standing and has that mean ε, and the sunlight is AM1.5G. The sphere is far smaller than the wavelength, and a value for a range is a mean over photon energy.", "r²SCAN puts the filled d bands of Ag too high, so any transitions from them begin too low, in a true metal by some tenths of an eV. r²SCAN misplaces the f levels of La, so the transitions from or to them are unreliable.", "The lowest plasmon is taken as the first energy at which ε₁ rises through zero with an ε₂ under 2, or under 5 if that zero is sharp. The strongest peak of energy loss can lie far higher. Over 8 eV ε₁ often grazes zero, so the plasmon can be many eV wide, and another zero could have counted. Its energy hasn't been tested against measurement."], "values": {"unscreened_plasma_energy_of_free_electrons_eV": 4.38, "least_unscreened_plasma_energy_over_polarisations_eV": 3.91, "polarisation_of_plasmon_and_onset": "across c", "lowest_plasmon_eV": 10.77, "interband_onset_eV": null, "reflectance_percent": {"450 nm": 44, "550 nm": 53, "633 nm": 52, "650 nm": 53}, "permittivity_at_633_nm": {"ε1": -2.7, "ε2": 14}, "interband_ε2": {"0.5 eV": 54, "0.75 eV": 26, "1 eV": 18, "1.25 eV": 16, "1.5 eV": 15, "2 eV": 14, "3 eV": 9.5, "5 eV": 5.7}, "plasmonic_quality_−ε1/ε2_at_633_nm": 0.19, "colour_CIELAB": {"L*": 77, "a*": -5, "b*": 8, "C*": 9}, "sunlight_absorbed_by_an_opaque_piece_percent": 41, "daylight_through_a_10_nm_film_percent": 32, "width_of_hyperbolic_range_eV": 0.0, "absorption_of_a_small_sphere_in_water_um2_per_um3": {"400 to 700 nm": 23, "700 to 1350 nm": 8.0}, "mean_interband_ε2_from_800_to_2500_nm": 22}, "structure": {"cell": {"a": 3.711, "c": 19.245}, "sites": [["La", "1a", 0, 0, 0], ["La", "2g", 0, 0, 0.206], ["La", "2g", 0, 0, 0.4147], ["Ni", "1d", 0.5, 0.5, 0.5], ["Ag", "2h", 0.5, 0.5, 0.103], ["Ag", "2h", 0.5, 0.5, 0.3079]], "relaxed_in": "r²SCAN", "starting_structure": "a calculated one from the Alexandria database"}, "ground_state": {"method": "r²SCAN", "program": "dft", "energy_above_hull_meV_per_atom": 33, "magnetic_order": "none"}, "notes_on_the_results": {"notes": ["The free electrons' plasma energy is 4.38 eV (4.6 across c and 3.9 along c). The plasmon is given for light polarised across c, where the crystal conducts best. With the transitions between bands, the lowest plasmon lies at 10.77 eV, where that polarisation's ε₁ rises through zero and ε₂, with the free electrons' part, is 0.57.", "For light polarised across c, the ε₂ of the transitions between bands is already over 1 at 0.3 eV, the lowest energy that is looked at, so no onset is given. A clear window, in which it stays under 1 just above the plasmon, is looked for only where the plasmon lies under 5 eV.", "At 633 nm, depending on the polarisation, it reflects 50% across c and 55% along c, a contrast of 5 points.", "The absorption of a small sphere of it in water has no strong, clear peak between 0.5 and 5 eV, but rises to 69 μm² per μm³ by 5 eV. The sphere's plasmon needs ε₁ near −3.5 and a small ε₂.", "From 4.65 eV to 5.71 eV, ε₁ is negative for one polarisation and positive for another. But to count as hyperbolic it has to be larger in size than ε₂ in both, and no such range is 0.05 eV wide. Within that stretch it comes nearest at 5.56 eV, where ε is −0.91 + 6.5i across c and 0.92 + 6.4i along c."]}, "run_times": {"this_property": ["r²SCAN single point with independent-particle optics (10 atoms, 288 k-points, 217 bands, k·p interpolation between the k-points): 4.0 min on 4 vCPUs (Intel Xeon)."]}}